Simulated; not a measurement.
{"formula": "HfTiSe4", "space_group": "P2/m", "property": "Seebeck coefficient against doping and temperature", "of": {"carriers": "electrons"}, "method": {"name": "Boltzmann equation at a constant relaxation time, on r²SCAN's bands with spin–orbit coupling and without rVV10", "program": "The DFT code and BoltzTraP2 26.3.1", "known_error": "In our tests on six undoped semimetals at 300 K, it had the wrong sign in four, and missed the measured coefficients by 9 to 177 μV/K. In later tests with the DFT code on ScAs and WSi₂, whose bands overlap by over 1 eV, it had the right signs, and missed their small coefficients by up to 7 μV/K. In our tests on 18 doped crystals with gaps under 1 eV in r²SCAN, it missed 76 measured coefficients by 24 μV/K in the median, and nine in ten by under 100."}, "notes": ["BoltzTraP2 interpolated the bands from 624 k-points that symmetry leaves distinct, and misses further points near the edges by about 1 meV.", "Each mass is that of one parabolic band with as many electrons and the same conductivity or Seebeck coefficient. Those are of the electrons alone, and count the undoped crystal's own among them.", "The values without an axis are for grains of all orientations side by side. In so low a symmetry the axes are the conductivity's principal ones, which are found anew at each doping and temperature.", "While one sign of carrier conducts, the coefficient depends on how the relaxation time changes with energy, and not on its length. The second set of values has scattering in proportion to the density of states, which in doped crystals missed measurements by more, nearly always falling short, and sometimes had the wrong sign. Among undoped semimetals it had the measured sign in CoSi, NbP, NbAs, TaAs and ScAs, but on r²SCAN's bands not in Fe₂VAl.", "Doping only moves the Fermi level in the static crystal's bands, which is crude at 10²¹ per cm³. Phonon drag and polarons are left out, and whether the crystal can be so doped or so heated isn't calculated."], "caution": "Some of these results are doubtful; see the notes after them.", "values": {"net_doping_per_cm3": [1e+18, 1e+19, 1e+20, 1e+21], "seebeck_coefficient_microvolt_per_K": {"300 K": [8, -7, -96, -80], "600 K": [13, 5, -61, -128], "900 K": [15, 12, -24, -136]}, "seebeck_coefficient_with_scattering_by_density_of_states_microvolt_per_K": {"300 K": [67, 70, 62, -27], "600 K": [61, 62, 68, -12], "900 K": [62, 62, 64, 25]}, "seebeck_coefficient_by_axis_microvolt_per_K": {"best conducting": {"300 K": [-14, -29, -109, -82], "600 K": [-24, -31, -95, -129], "900 K": [-26, -30, -65, -141]}, "second": {"300 K": [34, 22, -73, -83], "600 K": [30, 24, -37, -133], "900 K": [23, 20, -13, -142]}, "third": {"300 K": [1, -23, -112, -46], "600 K": [109, 102, 28, -78], "900 K": [140, 138, 118, -51]}}, "conductivity_over_relaxation_time_1e18_per_ohm_m_s": {"300 K": [4.7, 4.7, 6.1, 35], "600 K": [9.8, 9.8, 10, 33], "900 K": [17, 17, 16, 32]}, "conductivity_over_relaxation_time_by_axis_1e18_per_ohm_m_s": {"best conducting": {"300 K": [7.0, 7.1, 10, 60], "600 K": [14, 14, 16, 57], "900 K": [23, 23, 24, 55]}, "second": {"300 K": [6.1, 6.0, 6.6, 37], "600 K": [12, 12, 12, 35], "900 K": [20, 20, 20, 36]}, "third": {"300 K": [0.97, 0.98, 1.6, 6.9], "600 K": [3.0, 3.0, 2.7, 5.9], "900 K": [6.4, 6.3, 5.6, 5.6]}}, "undoped_seebeck_coefficient_microvolt_per_K": {"300 K": 9, "600 K": 13, "900 K": 15}, "undoped_seebeck_coefficient_with_scattering_by_density_of_states_microvolt_per_K": {"300 K": 67, "600 K": 61, "900 K": 62}, "undoped_seebeck_coefficient_by_axis_microvolt_per_K": {"best conducting": {"300 K": -13, "600 K": -23, "900 K": -26}, "second": {"300 K": 35, "600 K": 31, "900 K": 23}, "third": {"300 K": 4, "600 K": 109, "900 K": 140}}, "undoped_conductivity_over_relaxation_time_1e18_per_ohm_m_s": {"300 K": 4.7, "600 K": 9.9, "900 K": 17}, "undoped_conductivity_over_relaxation_time_by_axis_1e18_per_ohm_m_s": {"best conducting": {"300 K": 7.0, "600 K": 14, "900 K": 23}, "second": {"300 K": 6.1, "600 K": 12, "900 K": 20}, "third": {"300 K": 0.97, "600 K": 3.1, "900 K": 6.5}}, "undoped_carriers_of_each_sign_per_cm3": {"300 K": 3e+19, "600 K": 8.2e+19, "900 K": 1.7e+20}, "fermi_level_above_the_conduction_band_bottom_eV": {"300 K": [0.0, 0.01, 0.05, 0.17], "600 K": [-0.03, -0.02, 0.01, 0.15], "900 K": [-0.06, -0.05, -0.03, 0.12]}, "conductivity_mass_in_electron_masses": {"300 K": [0.64, 0.64, 0.67, 0.81], "600 K": [0.77, 0.77, 0.78, 0.88], "900 K": [0.89, 0.89, 0.89, 0.97]}, "seebeck_mass_in_electron_masses": {"300 K": [1.6, 1.6, 1.8, 2.8], "600 K": [2.3, 2.3, 2.3, 2.7], "900 K": [2.4, 2.4, 2.4, 2.5]}, "highest_power_factor_over_relaxation_time_1e10_W_per_m_K2_s": {"300 K": 22, "600 K": 53, "900 K": 60}, "doping_at_that_power_factor_per_cm3": {"300 K": 9e+20, "600 K": 1e+21, "900 K": 1e+21}, "seebeck_coefficient_at_that_power_factor_microvolt_per_K": {"300 K": -84, "600 K": -128, "900 K": -136}, "with_a_coefficient_of_at_least_100_microvolt_per_K": {"highest_power_factor_over_relaxation_time_1e10_W_per_m_K2_s": {"300 K": 21}, "doping_at_that_power_factor_per_cm3": {"300 K": 6e+20}, "seebeck_coefficient_at_that_power_factor_microvolt_per_K": {"300 K": -100}}, "overlap_of_these_bands_eV": 0.09}, "structure": {"cell": {"a": 6.129, "b": 3.657, "c": 6.335, "beta": 90.04}, "sites": [["Hf", "1a", 0, 0, 0], ["Ti", "1f", 0, 0.5, 0.5], ["Se", "2m", 0.2472, 0, 0.3429], ["Se", "2n", 0.2543, 0.5, 0.8241]], "relaxed_in": "r²SCAN+rVV10", "starting_structure": "a calculated one from the Materials Project"}, "ground_state": {"method": "r²SCAN+rVV10", "program": "dft", "energy_above_hull_meV_per_atom": 15, "magnetic_order": "none"}, "notes_on_the_results": {"notes": ["The undoped crystal's own electrons and holes change the coefficient by 10 μV/K or more up to 10²⁰ per cm³ at 300 K, up to 10²⁰ at 600 K and up to 10²¹ at 900 K, and the second set's often at heavier doping and lower temperature too. Those values, of which some even have their sign reversed, hang on the overlap, and on giving electrons and holes the same relaxation time. r²SCAN can close a real gap. HSE06 gives these bands a gap of 0.27 eV.", "The bands have an overlap of 0.09 eV, against a gap of 0.08 eV without spin–orbit coupling. A narrow gap or an overlap can change much with the method, and these results with it.", "Within 0.3 eV of their bottom, the conduction bands have minima at the zone-boundary point k = (0.5, 0.5, −0.5) (one valley), at the zone-boundary point k = (0.5, 0, 0) (one valley) and at the zone-boundary point k = (0.5, 0.5, −0.5) (one valley, 0.10 eV higher). Here k is in the reciprocal axes of the conventional cell. Valleys with a barrier of under 15 meV between them count as one.", "The undoped values hang on the overlap, and the coefficient above all on the assumption that electrons and holes have the same relaxation time.", "The highest power factor is sought among the dopings of 10¹⁷ to 10²¹ per cm³ that give the coefficient the carriers' own sign, and leave the Fermi level within 0.5 eV of the overlap. At 600 and 900 K it is still rising at one of those limits. At 300 K its coefficient is under 100 μV/K in size, so the carriers' own conduction of heat would leave a poor thermoelectric.", "The remaining notes are on the crystal's structure and ground state.", "In r²SCAN+rVV10, a gap as narrow as this crystal's is often half the real one, or less.", "Spin–orbit coupling takes the ground state's density of states at the Fermi level from 0.00 to 0.05 per eV per atom."]}, "run_times": {"this_property": ["r²SCAN single point, 2 runs (6 atoms): 7 s (60 k-points) and 22 s (576 k-points) on 4 vCPUs (AMD EPYC).", "r²SCAN single point with band energies (6 atoms, 320 k-points, bands at 435 k-points): 12 s on 16 vCPUs (AMD EPYC).", "r²SCAN single point with band energies (6 atoms, 320 k-points, bands at 37 k-points): 22 s on 4 vCPUs (AMD EPYC).", "r²SCAN+SOC single point with band energies, 4 runs (6 atoms, 360 k-points): from 10 s (bands at 25 k-points) to 33 s (bands at 78 k-points) on 16 vCPUs, summing to 89 s.", "BoltzTraP2, band interpolation and Boltzmann transport (6 atoms, 7 bands, 624 irreducible k-points): 30 s on 4 vCPUs (Intel Xeon).", "BoltzTraP2, band interpolation and search for valleys (6 atoms, 7 bands, 624 irreducible k-points): 26 s on 4 vCPUs (Intel Xeon).", "Together these used 34 vCPU-minutes."]}}